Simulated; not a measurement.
{"formula": "Ce7Rh3", "space_group": "P6_3mc", "property": "magnetic moments under pressure", "method": {"name": "r²SCAN, from cells of slightly less and more volume with the shape and atoms relaxed, at 0 K", "program": "dft", "known_error": "In our tests of r²SCAN on three strongly magnetic metals, the net moment's fall with pressure was within 12% of the measured one in two of them, but three times too small in YFe₂, and in 29 crystals whose d ln m/d ln V was 1 or more, another meta-GGA found no magnetic order in half, and typically differed by a factor of two in the rest."}, "notes": ["The remaining notes are on the crystal's structure and ground state.", "r²SCAN leaves the 4f electron of trivalent Ce at the Fermi level, which can make an insulator a metal. A partly filled 4f shell has several states in r²SCAN, and a calculation can end in one that is up to 0.1 eV per atom above the lowest.", "r²SCAN can give a metal moments that are too large, or that the real one lacks, and can choose the wrong order."], "caution": "Some of these results are doubtful; see the notes after them.", "structure": {"cell": {"a": 9.817, "c": 6.454}, "sites": [["Ce", "2b", "1/3", "2/3", 0], ["Ce", "6c", 0.1252, 0.8748, 0.242], ["Ce", "6c", 0.4637, 0.5363, 0.5252], ["Rh", "6c", 0.1866, 0.8134, 0.7651]], "relaxed_in": "r²SCAN", "starting_structure": "a calculated one from the Materials Project"}, "values": {"log_moment_slope_with_log_volume": null, "hydrostatic_bulk_modulus_GPa": null}, "ground_state": {"method": "r²SCAN", "program": "dft", "energy_above_hull_meV_per_atom": 0, "magnetic_order": "ferromagnetic"}, "notes_on_the_results": {"notes": ["Under pressure the energy jumps in a strained cell, as it does where the electrons end in another state, so no slope is given.", "Its elastic constants didn't settle whether the structure is mechanically stable, and these results are for it with its symmetry kept."]}, "run_times": {"this_property": ["r²SCAN relaxation in a fixed cell, with its SCF unconverged, 5 runs (20 atoms, 200 k-points, spin-polarised): 9.1 to 14 min each on 16 vCPUs, summing to 59 min.", "r²SCAN relaxation in a fixed cell, 5 runs (20 atoms, 200 k-points, spin-polarised): from 43 min (3 steps) to 64 min (7 steps) on 32 vCPUs (AMD EPYC), summing to 4.4 h.", "Together these used 156 vCPU-hours."]}}